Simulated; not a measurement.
{"formula": "Sc4Mg5Ag", "space_group": "P4/mmm", "property": "Bader charges", "method": {"name": "r²SCAN, with Bader's analysis of the density", "program": "our DFT code", "known_error": "In our tests on over 100 crystals, our DFT code's and VASP's mean charges of an element differed by 0.01 e in the median, and by about 0.3 e at most, in perchlorates, where our DFT code's match a calculation with all the electrons."}, "notes": ["Sites are numbered by element in the order of the structure's list, and are given only where an element's atoms differ by 0.05 e or more.", "A Bader charge is not an oxidation state: in a salt it's usually smaller, and in an alloy it also counts how the atoms share the space.", "Our own script averages the atoms' charges, and gives any maximum of the density on a bond between two like atoms of a non-metal or metalloid to those atoms.", "Electrons between the atoms, as in an electride, count as an atom's unless the density has a maximum there."], "caution": "The crystal's structure or ground state is in some doubt; see the notes after the results.", "values": {"mean_charges_e": {"Sc": 0.87, "Mg": -0.26, "Ag": -2.15}, "charges_of_unlike_sites_e": {"Mg1": -0.89, "Mg2": -0.79, "Mg3": 0.57}, "mean_basin_volumes_Å3": {"Sc": 18.5, "Mg": 22.2, "Ag": 37.0}}, "structure": {"cell": {"a": 3.491, "c": 18.216}, "sites": [["Sc", "2g", 0, 0, 0.1047], ["Sc", "2g", 0, 0, 0.3074], ["Mg", "1c", 0.5, 0.5, 0], ["Mg", "2h", 0.5, 0.5, 0.2066], ["Mg", "2h", 0.5, 0.5, 0.4162], ["Ag", "1b", 0, 0, 0.5]], "relaxed_in": "r²SCAN", "starting_structure": "a calculated one from the Alexandria database"}, "ground_state": {"method": "r²SCAN", "program": "our DFT code", "energy_above_hull_meV_per_atom": 21, "magnetic_order": "antiferromagnetic", "kind_of_order_is_decided_in_this_method": false}, "notes_on_the_results": {"notes": ["The remaining notes are on the crystal's structure and ground state.", "The magnetic order is undecided, since the lowest states are too close to rank with confidence. DFT often gives a metal weak moments that the real one lacks, so this one's may not be real."]}, "run_times": {"this_property": ["Our DFT code, r²SCAN single point with Bader charges (20 atoms, 196 k-points, spin-polarised): 59 s on 16 vCPUs (AMD EPYC)."]}}